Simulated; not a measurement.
{"formula": "PbMnO3", "space_group": "P2/c", "property": "electric field gradients and quadrupole couplings", "method": {"name": "r²SCAN+U+rVV10 (U = 1.7 eV on Mn)", "program": "dft", "known_error": "In our tests on 74 crystals, none a known magnet or with a U, 83 quadrupole couplings lay typically 10% from the measured ones, but small ones can be far off, and in four salts with nearly degenerate d orbitals Fe's Mössbauer splittings were mostly 1.6 to 3 times too large."}, "notes": ["The gradients are for atoms at rest. Vzz is the tensor's principal value of largest size. A coupling is the size of eQVzz/h, for the isotope's tabulated quadrupole moment Q (Stone, IAEA, INDC(NDS)-0833, 2021). A site's number counts its element's sites in the structure's order.", "Spin–orbit coupling is left out, which can move the gradients at and beside Pb. In our tests it moved some heavy elements' by next to nothing, and Bi's in Bi₂Se₃ by over half.", "We haven't compared a gradient at Pb with measurement, so the known error doesn't cover it.", "The gradients are those of the magnetic state, whose order, uneven filling of the orbitals or slight distortion can give a site a gradient or an asymmetry that the structure's symmetry forbids. Where it makes a site's atoms differ, the largest is given. An NQR line leaves out the hyperfine field of that order, which would split it.", "The remaining notes are on the crystal's structure and ground state.", "r²SCAN+U+rVV10 can choose the wrong magnetic order, or give one to a crystal that really has none."], "caution": "Some of these results are doubtful; see the notes after them.", "structure": {"cell": {"a": 10.066, "b": 5.712, "c": 4.949, "beta": 96.42}, "sites": [["Pb", "4g", 0.3704, 0.2193, 0.4768], ["Mn", "2e", 0, 0.1259, 0.25], ["Mn", "2e", 0, 0.6238, 0.25], ["O", "4g", 0.0971, 0.3773, 0.1053], ["O", "4g", 0.0973, 0.1252, 0.6048], ["O", "4g", 0.4023, 0.1783, 0.9686]], "relaxed_in": "r²SCAN+U+rVV10 (U = 1.7 eV on Mn)", "starting_structure": "a calculated one from the Materials Project"}, "values": {"sites": {"Pb": {"Vzz_1e21_V_per_m2": -40.0, "asymmetry": 0.34}, "Mn1": {"Vzz_1e21_V_per_m2": 2.18, "asymmetry": 0.3, "Vzz_axis": "at 44° to its shortest bond (to O)", "isotope": "55Mn", "quadrupole_coupling_size_MHz": 17.4, "highest_NQR_line_MHz": 5.14}, "Mn2": {"Vzz_1e21_V_per_m2": 1.9, "asymmetry": 0.46, "Vzz_axis": "along a", "isotope": "55Mn", "quadrupole_coupling_size_MHz": 15.2, "highest_NQR_line_MHz": 4.38}, "O1": {"Vzz_1e21_V_per_m2": -2.92, "asymmetry": 0.13, "isotope": "17O", "quadrupole_coupling_size_MHz": 1.81, "highest_NQR_line_MHz": 0.541}, "O2": {"Vzz_1e21_V_per_m2": -2.4, "asymmetry": 0.15, "isotope": "17O", "quadrupole_coupling_size_MHz": 1.49, "highest_NQR_line_MHz": 0.444}, "O3": {"Vzz_1e21_V_per_m2": -4.78, "asymmetry": 0.77, "isotope": "17O", "quadrupole_coupling_size_MHz": 2.96, "highest_NQR_line_MHz": 0.812}}}, "ground_state": {"method": "r²SCAN+U+rVV10", "program": "dft", "energy_above_hull_meV_per_atom": 132, "magnetic_order": "ferromagnetic", "kind_of_order_is_decided_in_this_method": false}, "notes_on_the_results": {"notes": ["By Löwdin's projections, Mn1's d orbitals hold 5.00 electrons, and dxy + dx²−y² − (dxz + dyz)/2 − dz² is +0.01, with z along the axis of Vzz; Mn2's d orbitals hold 4.99 electrons, and dxy + dx²−y² − (dxz + dyz)/2 − dz² is 0.00, with z along the axis of Vzz. These counts move charge from anions to cations, so they compare only between sites with like neighbours, and to about 0.03 electron. A positive imbalance makes Vzz more positive, but uneven p orbitals, which aren't counted, often outweigh it.", "At Pb, O1, O2 and O3, a coarser mesh of k-points may change the gradient by up to a quarter, or by 0.04 × 10²¹ V/m² where it is small.", "The remaining notes are on the crystal's structure and ground state.", "The crystal lies 132 meV per atom above another structure of this formula, one from Alexandria in space group R-3.", "The magnetic order is undecided, since the lowest states are too close to rank with confidence.", "The electrons with a U may settle in several states, and this is the lowest that a search found in this cell.", "The crystal comes out as a metal with its U, which suits insulators: a U favours moments, and an order of charges or orbitals that would open a gap can be missed."]}, "run_times": {"this_property": ["r²SCAN+U+rVV10 single point with electric field gradients, 2 runs (20 atoms, spin-polarised): 2.0 min (320 k-points) and 3.5 min (702 k-points) on 16 vCPUs (Intel Xeon).", "r²SCAN+U+rVV10 single point (20 atoms, 384 k-points, spin-polarised): 2.3 min on 16 vCPUs (Intel Xeon).", "Together these used 2.1 vCPU-hours."]}}